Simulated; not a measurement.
{"material": "ZnO with Li on 8.33% of the cation sites and compensating vacancies on 4.17% of the O sites, stress-free", "series": ["ZnO with 2n Li on cation sites and n anion vacancies, in a cell of 48 formula units, stress-free: the number n changes"], "method": "Plane-wave PAW DFT in our DFT code, with static nuclei, in a neutral periodic cell of 48 formula units, Zn44Li4O46. Structures were searched with the learned potential PET-MAD, which also proposed the steps, and relaxed on r²SCAN+rVV10's forces at the k-point (¼, ¼, ¼). Values in r²SCAN, PBEsol and LDA are each relaxed again in that functional, on its own lattice, and HSE06's are single points on the r²SCAN+rVV10 structures. Energies, gaps and charges are taken on four k-points that include Γ, after a search for lower electronic states, which also tries spin in the main method, and in the others if the gap is narrow. A gap is between the last filled and the first empty level there, a defect's included. The smooth cutoff is centred at 570 eV, or 510 eV in HSE06. The cell's size and c/a are free, and it keeps its hexagonal shape. The cations are in one fixed quasi-random arrangement. Coordinations are Hoppe's effective ones, with their weighted bond lengths. The dopants' and vacancies' sites aren't searched again in the reversed state, so it can differ in energy. Uniform reversal is a climbing elastic band on which the columns of atoms along c are held in step. The atoms are otherwise free. A barrier is its top over the starting state. That top wasn't tested for a second unstable direction, so a lower way may lie beside it. The polarisation is half the charge that a reversal moves along c, by Berry phases. Those phases, and the images' and the reversed state's energies, are at (¼, ¼, ¼). The steepest slope is the field along c at which the band's own path would run downhill throughout. Nothing is relaxed in a field, so it only estimates the intrinsic coercive field. Real films switch by nuclei and moving walls, at lower fields. The free path holds no atoms, and its barrier depends on the cell's size. It was searched with PET-MAD, on which its way between the saddles rests. The other methods have only the saddle that is highest in the main one.", "known_errors": ["The checks against measurements give mean differences, for r²SCAN+rVV10 unless another method is named. Our marks were set beforehand. A value's is in brackets, and changes between compositions or stresses have to be within 50% of their size, with 80% going the right way.", "The polarisation, against the remanent one of AlScN, AlBN, AlYN, AlGdN, GaScN and ZnMgO films: 7% off on 15 values (mark 10%); the changes are 37% off; 6 of 6 go the right way. This met our marks.", "The steepest slope of a uniform reversal's energy against its polarisation, in stress-free cells, against alloy films' coercive fields: 4.0 times as large on 9 values (mark 50%). This missed our marks. In clamped AlScN it's 6 times. Films switch by nuclei and moving walls.", "That slope's relative changes, against those of coercive fields: the changes are 39% off; 12 of 14 go the right way. This met our marks.", "Barriers have no measured values. Other dopants weren't checked, nor the effects of vacancies.", "VASP's r²SCAN+rVV10 differs by 1% on 6 barriers (of 228 meV per formula unit on average).", "In undoped crystals, on 24 barriers (of 409 meV per formula unit on average), the differences from the RPA are 3% for r²SCAN+rVV10, 4% for r²SCAN, 8% for PBEsol, 4% for LDA and 2% for HSE06.", "The free path is searched twice, the second time harder, and the lower sound one is kept. ", "Our DFT code warns that the Berry phases' mesh is coarse, but 2×2×4 k-points changed 7 polarisations by 0.2% at most.", "Another quasi-random arrangement of the dopants changed 12 uniform barriers by 4% on average, and 19 meV per formula unit at most."], "starting_state": {"r²SCAN+rVV10": {"a_A": 3.228, "c_A": 5.203, "c_over_a": 1.612, "mean_u": 0.3785, "least_and_most_buckling_of_a_column_A": [0.42, 0.71], "volume_per_cation_site_A3": 23.47, "by_element": {"Zn": {"coordination": 3.9, "bond_A": 1.958, "bader_charge_e": 1.28}, "Li": {"coordination": 3.2, "bond_A": 1.888, "bader_charge_e": 0.89}, "O": {"coordination": 4.0, "bond_A": 1.953, "bader_charge_e": -1.3}}}, "gap_eV": {"r²SCAN+rVV10": 1.18, "HSE06": 2.5}}, "uniform_reversal": {"by the layered hexagonal structure": {"motion": "Each buckled layer flattens, and buckles the other way.", "barrier_meV_per_formula_unit": {"r²SCAN+rVV10": 80.9, "r²SCAN": 91.8, "PBEsol": 94.6, "LDA": 94.8, "HSE06": 104.5}, "polarisation_uC_per_cm2": {"r²SCAN+rVV10": 81.3, "r²SCAN": 80.7, "PBEsol": 81.5, "LDA": 84.1}, "steepest_slope_as_a_field_there_and_back_MV_per_cm": {"r²SCAN+rVV10": [15.1, 14.3], "r²SCAN": [17.0, 16.0], "PBEsol": [17.3, 16.7], "LDA": [17.4, 16.8]}, "reversed_state's_energy_meV_per_formula_unit": {"r²SCAN+rVV10": 16.8, "r²SCAN": 16.0, "PBEsol": 14.6, "LDA": 17.4}, "r²SCAN+rVV10": {"anions'_mean_travel_against_the_cations_A": 1.236, "effective_charge_of_an_anion_over_that_travel_e": -2.01, "images": {"charge_switched_uC_per_cm2": [0.0, 5.4, 12.5, 22.6, 36.7, 55.9, 81.8, 105.8, 125.7, 140.1, 150.0, 157.3, 162.7], "energy_meV_per_formula_unit": [0.0, 5.2, 20.0, 40.9, 59.1, 70.2, 76.6, 81.1, 74.4, 56.3, 36.5, 22.2, 16.8], "largest_force_left_eV_per_A": 0.03}}, "top": {"r²SCAN+rVV10": {"a_A": 3.394, "c_A": 4.499, "c_over_a": 1.325, "mean_u": 0.5282, "least_and_most_buckling_of_a_column_A": [-0.15, 0.08], "volume_per_cation_site_A3": 22.44, "by_element": {"Zn": {"coordination": 4.1, "bond_A": 1.996, "bader_charge_e": 1.29}, "Li": {"coordination": 3.5, "bond_A": 1.951, "bader_charge_e": 0.89}, "O": {"coordination": 4.2, "bond_A": 1.994, "bader_charge_e": -1.31}}}, "gap_eV": {"r²SCAN+rVV10": 1.2, "HSE06": 2.43}}}}, "lowest_free_path_found": {"search": "PET-MAD relaxed 10 paths, towards 1 reversed state. The one that was kept, by its r²SCAN+rVV10 top, began as the route by the layered hexagonal structure, taken by single columns. It has 20 high summits in PET-MAD, of which r²SCAN+rVV10 refined 1.", "barrier_meV_per_formula_unit": {"r²SCAN+rVV10": 51.6, "r²SCAN": 46.9, "PBEsol": 45.0, "LDA": 52.0, "HSE06": 40.5}, "r²SCAN+rVV10": {"barrier_eV_per_cell": 2.48, "barrier_over_the_lowest_uniform_one": 0.64, "columns_at_the_top": {"under a fifth of the way": 8, "on their way": 2, "over four fifths of the way": 14}}, "top": {"r²SCAN+rVV10": {"a_A": 3.25, "c_A": 5.238, "c_over_a": 1.612, "mean_u": 0.5332, "least_and_most_buckling_of_a_column_A": [-0.69, 0.73], "volume_per_cation_site_A3": 23.95, "by_element": {"Zn": {"coordination": 3.8, "bond_A": 1.954, "bader_charge_e": 1.28}, "Li": {"coordination": 3.2, "bond_A": 1.907, "bader_charge_e": 0.89}, "O": {"coordination": 3.9, "bond_A": 1.952, "bader_charge_e": -1.3}}}, "gap_eV": {"r²SCAN+rVV10": 1.18, "HSE06": 2.5}}}, "changes": {"from": "ZnO, stress-free", "the barrier to uniform reversal by the layered hexagonal structure, in meV per formula unit": {"r²SCAN+rVV10": -26.7, "r²SCAN": -27.0, "PBEsol": -27.1, "LDA": -29.6, "HSE06": -26.7, "methods_agree_on_the_sign": "yes"}, "the barrier on the lowest free path found, in meV per formula unit": {"r²SCAN+rVV10": -15.3, "r²SCAN": -15.0, "PBEsol": -14.8, "LDA": -15.2, "HSE06": -15.2, "methods_agree_on_the_sign": "yes"}, "the polarisation that reverses by the layered hexagonal structure, in μC/cm²": {"r²SCAN+rVV10": -4.1, "r²SCAN": -4.2, "PBEsol": -4.1, "LDA": -4.2, "methods_agree_on_the_sign": "yes"}}, "r²SCAN+rVV10_structure_at_the_top_by_the_layered_hexagonal_structure": {"cell_A": [[10.183, 0.0, 0.0], [0.0, 11.758, 0.0], [0.0, 0.0, 8.997]], "fractional_positions": {"Zn": "0.0027 0.9991 0.9667; 0.1714 0.2435 0.9639; 0.0004 0.1673 0.2129; 0.1674 0.4155 0.2067; 0.0062 0.0019 0.4592; 0.1724 0.2527 0.4626; 0.9985 0.1641 0.7128; 0.1458 0.4032 0.7176; 0.9970 0.5006 0.9679; 0.1619 0.7528 0.9676; 0.9939 0.6672 0.2160; 0.1701 0.9169 0.2225; 0.0081 0.4951 0.4578; 0.1709 0.7460 0.4589; 0.0002 0.6653 0.7100; 0.1691 0.9207 0.7029; 0.3350 0.9994 0.9745; 0.4979 0.2528 0.9552; 0.3378 0.1646 0.2238; 0.5020 0.4208 0.2294; 0.4954 0.2519 0.4685; 0.3370 0.1594 0.7016; 0.3371 0.4968 0.9842; 0.5041 0.7509 0.9606; 0.3373 0.6665 0.2058; 0.5007 0.9138 0.2217; 0.4717 0.7590 0.4630; 0.3309 0.6867 0.7199; 0.5005 0.9244 0.7027; 0.6645 0.0010 0.9674; 0.8327 0.2501 0.9662; 0.6640 0.1696 0.2114; 0.8264 0.4203 0.2158; 0.6658 0.0038 0.4576; 0.8358 0.2464 0.4591; 0.6653 0.1683 0.7135; 0.8327 0.4155 0.7099; 0.6637 0.4981 0.9524; 0.8318 0.7504 0.9578; 0.8323 0.9138 0.2116; 0.6628 0.4784 0.4707; 0.8546 0.7632 0.4653; 0.6678 0.6659 0.7291; 0.8326 0.9217 0.7139", "Li": "0.3333 0.0003 0.4517; 0.5163 0.4042 0.6930; 0.3308 0.4980 0.4556; 0.6662 0.6656 0.2063", "O": "0.9985 0.9994 0.2260; 0.1669 0.2537 0.2259; 0.0041 0.1679 0.4774; 0.1719 0.4178 0.5026; 0.0014 0.9989 0.7321; 0.1684 0.2403 0.7326; 0.9999 0.1671 0.9804; 0.1713 0.4182 0.9529; 0.0027 0.4976 0.2207; 0.1698 0.7437 0.2222; 0.0055 0.6612 0.4760; 0.1670 0.9111 0.4708; 0.9940 0.5024 0.7374; 0.1581 0.7549 0.7366; 0.9940 0.6684 0.9822; 0.1665 0.9159 0.9872; 0.3362 0.9981 0.2193; 0.5014 0.2551 0.2298; 0.3322 0.1636 0.4705; 0.4886 0.4174 0.4806; 0.3339 0.9964 0.7396; 0.4981 0.2472 0.7261; 0.3370 0.1670 0.9874; 0.5013 0.4201 0.9734; 0.3296 0.5019 0.2115; 0.5001 0.7432 0.2449; 0.3281 0.6566 0.5069; 0.5021 0.9194 0.4732; 0.5086 0.7536 0.7099; 0.3369 0.6629 0.9506; 0.5026 0.9109 0.9840; 0.6683 0.0012 0.2233; 0.8334 0.2521 0.2258; 0.6672 0.1692 0.4783; 0.8417 0.4134 0.4770; 0.6669 0.0018 0.7339; 0.8343 0.2506 0.7315; 0.6654 0.1681 0.9787; 0.8278 0.4188 0.9807; 0.6664 0.5077 0.2529; 0.8271 0.7482 0.2512; 0.8350 0.9261 0.4819; 0.6688 0.5046 0.7020; 0.8305 0.7499 0.7030; 0.6679 0.6649 0.9618; 0.8332 0.9130 0.9758"}}, "run_times": ["one route's r²SCAN+rVV10 relaxations and elastic bands in our DFT code, with starts and steps from PET-MAD (94 atoms): 714 s on 4 vCPUs (AMD EPYC).", "a search for paths with PET-MAD, and its r²SCAN+rVV10 saddles in our DFT code (94 atoms): 2,382 s on 8 vCPUs (AMD EPYC).", "a search for paths with PET-MAD, and its r²SCAN+rVV10 saddles in our DFT code (94 atoms): 5,259 s on 16 vCPUs (AMD EPYC 9755).", "r²SCAN+rVV10 single points in our DFT code, with a search for lower electronic states and Bader charges (94 atoms): 689 s on 8 vCPUs (AMD EPYC 9755).", "the phases, bands and saddle relaxed again in r²SCAN, in our DFT code, with steps from PET-MAD (94 atoms): 526 s on 8 vCPUs (AMD EPYC 9755).", "r²SCAN single points in our DFT code, with a search for lower electronic states (94 atoms): 195 s on 8 vCPUs (AMD EPYC 9755).", "the phases, bands and saddle relaxed again in PBEsol, in our DFT code, with steps from PET-MAD (94 atoms): 460 s on 8 vCPUs (AMD EPYC 9755).", "PBEsol single points in our DFT code, with a search for lower electronic states (94 atoms): 109 s on 8 vCPUs (AMD EPYC 9755).", "the phases, bands and saddle relaxed again in LDA, in our DFT code, with steps from PET-MAD (94 atoms): 447 s on 8 vCPUs (AMD EPYC 9755).", "LDA single points in our DFT code, with a search for lower electronic states (94 atoms): 88 s on 8 vCPUs (AMD EPYC 9755).", "HSE06 single points in our DFT code, with a search for lower electronic states (94 atoms): 39 s on one H100.", "r²SCAN+rVV10 single points in our DFT code, with a search for lower electronic states and Berry phases (94 atoms): 128 s on 8 vCPUs (AMD EPYC).", "r²SCAN single points in our DFT code, with a search for lower electronic states and Berry phases (94 atoms): 441 s on 8 vCPUs (AMD EPYC 9755).", "PBEsol single points in our DFT code, with a search for lower electronic states and Berry phases (94 atoms): 177 s on 8 vCPUs (AMD EPYC 9755).", "LDA single points in our DFT code, with a search for lower electronic states and Berry phases (94 atoms): 127 s on 8 vCPUs (AMD EPYC 9755)."]}